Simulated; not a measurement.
{"material": "amorphous In₆Se₉₄", "nominal_atomic_percent": {"In": 6.0, "Se": 94.0}, "how_its_cells_were_made": "A learned potential (a NEP) cooled 6 melts of about 100 atoms (starting temperature 1200 K) at 0.7 K/ps, under 0.3 GPa, and another, PET-MAD, annealed them. VASP, in r²SCAN+rVV10 without spin, then relaxed each glass's atoms and volume at 0 K. The melts were cooled under a load, which was chosen to bring six trial glasses near their measured densities. So fast a quench leaves more disorder than a real glass has, and the composition may really crystallise or unmix.", "cell": "Number 2 of 6. One cell's values scatter about the glass's.", "atoms_in_the_cell": {"In": 6, "Se": 94}, "structure": {"method": "A learned potential's quench, last relaxed in r²SCAN+rVV10 by our DFT code.", "cubic_cell_side_angstrom": 14.478, "positions_angstrom": {"In": [[9.11, 11.2, 13.25], [3.11, 0.93, 10.8], [11.31, 10.69, 1.94], [8.07, 12.0, 2.65], [1.62, 0.55, 0.01], [2.13, 4.36, 12.78]], "Se": [[14.11, 6.08, 1.7], [12.19, 5.61, 6.42], [10.36, 3.31, 3.82], [5.17, 11.96, 9.04], [2.7, 7.49, 5.22], [10.17, 12.63, 9.94], [1.38, 9.67, 10.93], [8.01, 9.18, 1.75], [7.26, 0.41, 0.16], [9.95, 5.4, 11.35], [1.33, 1.88, 2.22], [10.65, 2.44, 13.07], [14.0, 9.74, 14.44], [5.15, 6.14, 2.97], [6.49, 0.68, 9.53], [4.79, 7.72, 13.27], [11.1, 11.19, 11.52], [9.89, 8.74, 3.08], [9.97, 12.61, 0.76], [1.54, 5.93, 8.46], [6.18, 1.74, 5.22], [4.4, 9.94, 8.15], [12.57, 2.6, 3.51], [13.85, 13.51, 14.36], [6.29, 3.62, 6.69], [11.51, 1.2, 11.27], [1.31, 11.16, 9.1], [4.43, 1.33, 8.58], [13.76, 12.23, 5.06], [3.59, 2.44, 2.6], [0.99, 10.52, 5.35], [11.1, 14.12, 4.33], [4.27, 10.27, 2.11], [13.79, 5.27, 10.74], [9.9, 5.38, 0.81], [10.01, 9.82, 7.64], [5.03, 2.61, 12.22], [6.28, 8.48, 8.28], [3.95, 4.34, 10.94], [3.06, 13.02, 11.84], [1.14, 1.97, 12.28], [10.27, 11.88, 4.3], [9.42, 7.41, 10.17], [11.7, 9.12, 14.17], [13.95, 10.9, 1.98], [8.58, 1.91, 1.39], [14.03, 12.69, 9.44], [12.97, 3.27, 6.44], [0.76, 3.35, 5.96], [3.16, 5.47, 4.11], [10.39, 5.56, 3.1], [7.0, 2.52, 10.94], [6.59, 10.65, 4.46], [7.72, 5.01, 5.44], [13.59, 9.0, 10.96], [7.08, 3.57, 2.08], [3.43, 12.29, 2.98], [0.55, 6.34, 12.48], [7.15, 12.31, 12.03], [3.01, 11.62, 5.2], [12.55, 3.15, 14.24], [13.69, 7.55, 3.46], [6.49, 6.88, 4.72], [2.85, 10.09, 0.2], [11.9, 2.58, 9.41], [6.58, 7.38, 11.84], [0.49, 14.23, 5.19], [6.22, 12.71, 5.54], [7.56, 5.37, 0.6], [9.65, 7.91, 6.39], [0.6, 0.31, 9.02], [9.35, 0.69, 7.55], [7.07, 12.39, 7.71], [14.15, 11.94, 12.79], [8.74, 6.45, 8.15], [12.02, 5.88, 12.24], [5.59, 6.78, 9.76], [11.35, 14.35, 6.65], [9.85, 2.9, 8.29], [14.1, 6.68, 5.62], [8.73, 8.72, 14.01], [3.76, 13.68, 13.99], [8.74, 13.91, 11.34], [1.83, 14.11, 7.1], [12.57, 1.46, 1.42], [1.84, 3.63, 8.04], [13.16, 8.13, 8.85], [4.37, 10.06, 12.91], [3.14, 4.95, 0.61], [12.37, 10.0, 7.61], [6.25, 13.75, 1.93], [3.38, 6.96, 7.4], [1.74, 6.82, 0.88], [3.99, 1.25, 4.67]]}}, "density": {"method": "The volume that VASP's r²SCAN+rVV10 gave after the learned potential's quench.", "known_error": "It was about 4% under the measured density in 32 chalcogenide glasses and films.", "g_per_cm3": 4.44}, "thermal_conductivity": {"method": "Calculated by the harmonic theory of Allen and Feldman, in r²SCAN+rVV10 without spin, by our plane-wave PAW DFT code. That relaxed the cell's atoms again at its volume, to 0.003 eV/Å, and found its force constants by perturbation theory, at 300 eV and Γ. They were interpolated to 4×4×4 wavevectors. The long-ranged forces of the Born charges are left out in this cell, where the filled and empty levels at that k-point, which may be a defect's, lie within 0.5 eV, and the levels there are smeared by 0.05 eV. A mode's diffusivity sums its couplings to the others by the heat flux, and we gave that sum's delta function a Gaussian's standard deviation of 0.34 meV, which is four spacings of the lower half of the modes. The modes have Bose–Einstein statistics, and the structure is frozen at every temperature. Anharmonicity, the long free paths of sound waves, any electrons' heat and a film's interfaces are left out.", "known_error": "It usually reads low, and it failed its check on changes. For about 35 chalcogenide glasses and films at room temperature, it gave a median of about 0.75 of the measured value, and 0.6 to 1.15 for eight in ten. Most bulk selenides read about 0.7, as did Ge₂Sb₂Te₅, the best-measured film, while one laboratory's films and two Te-rich glasses mostly read high. It followed the changes among bulk Ge–Ga–Se glasses, but among like tellurides it did worse than assuming none. Other temperatures are unchecked, and many such glasses soften or crystallise below 600 K.", "at_300_k_w_per_m_k": 0.131, "along_x_y_and_z_at_300_k_w_per_m_k": [0.123, 0.121, 0.15], "by_temperature_w_per_m_k": {"100 K": 0.123, "150 K": 0.128, "200 K": 0.13, "250 K": 0.131, "300 K": 0.131, "400 K": 0.132, "500 K": 0.132, "600 K": 0.132}}, "run_times": ["r²SCAN+rVV10 relaxation, perturbation theory and Allen–Feldman sums in our DFT code (100 atoms): 1,081 s on 16 vCPUs (AMD EPYC)."]}